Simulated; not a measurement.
{"material": "amorphous Si₅₄Ca₃₅La₁₁ oxynitride with 17% N", "family": "silicate glasses and oxynitrides", "design": {"base": "Si", "second": "La", "second_percent": 11, "third": "Ca", "third_percent": 35, "fourth": null, "fourth_percent": 0, "nitrogen": 17}, "nominal_atomic_percent": {"Ca": 14.17, "La": 4.45, "N": 10.12, "O": 49.4, "Si": 21.86}, "method": "One cell of this glass, which learned potentials quenched from the melt and DFT then relaxed. One cell's values scatter about the glass's. Springs kept the hot anions from pairing. So fast a quench leaves more disorder than a real glass has, and the composition may really crystallise or unmix. VASP then calculated the cells in r²SCAN+rVV10 at one k-point, without spin. A cell counts as relaxed if no force is over 0.15 eV/Å. A learned potential proposes how the ions follow a strain or a field, and directions in which it slides are pinned. That can leave one cell's modulus a fifth too high. The moduli are Voigt's averages, an upper bound. Neighbours are counted within 1.32 times the cation's usual distance to its three nearest anions, and their means are over the cations. The mean bond length averages each kind of bond's median. The formation energy is from the elements' crystals and molecules, whose runs had their own cutoff and k-meshes, with no correction. The electrons' responses are plain r²SCAN's. The spectrum is of independent electrons on a finer mesh, with the empty bands raised by HSE06's shift. Tauc's line is fitted where α is 30,000 to 200,000 per cm, and no gap is given where it ends well below the cells' lowest transitions. The index is at 633 nm, from ε∞ in a finite field, with that spectrum's dispersion.", "check_against_measurements": {"summary": "Against measurements on dense films and bulk glasses of oxides and oxynitrides, this method's mean error, and its root-mean-square error in a change, were: density 1% low and 5% (45 cases); Young's modulus 18% low and 21% (29 cases); index 1% high and 3% (34 cases); dielectric constant κ 3% low and 37% (76 cases); Tauc gap 13% low and 23% (31 cases, and 1 with no value). Over amorphous materials of all sorts, they were 1% high and 2% for 50 bond lengths, and 1% high and 13% for 53 coordination numbers. No formation energy or thermal conductivity was compared.", "properties": {"density": {"bar": "met", "least_change_taken_as_resolved": "12%"}, "Young's modulus": {"bar": "missed, with an error in a change of 21% (23% among films), against a bar of 11% and 64% for predicting no change", "least_change_taken_as_resolved": "26%"}, "refractive index": {"bar": "missed, with an error in a change of 4.1% among films, against a bar of 3.5% and 19% for predicting no change", "least_change_taken_as_resolved": "7%"}, "dielectric constant κ": {"bar": "missed, with an error in a change of 37% (45% among films), against a bar of 15% and 90% for predicting no change", "least_change_taken_as_resolved": "45%"}, "Tauc gap": {"bar": "missed, with an error in a change of 23%, against a bar of 9% and 39% for predicting no change", "least_change_taken_as_resolved": "26%"}, "mean bond length": {"bar": "missed, with an error in a change of 2.7% among films, against a bar of 2% and 22% for predicting no change", "least_change_taken_as_resolved": "4%"}, "mean coordination number": {"bar": "missed, with an error in a change of 13% (15% among films), against a bar of 10% and 69% for predicting no change", "least_change_taken_as_resolved": "17%"}}}, "atoms_in_the_cell": {"Ca": 15, "La": 5, "N": 11, "O": 50, "Si": 22}, "density_g_per_cm3": 3.531, "youngs_modulus_gpa": 109.398, "mean_coordination": 5.31, "mean_bond_length_angstrom": 2.148, "formation_energy_ev_per_atom": -2.932, "static_dielectric_constant": 12.583, "refractive_index": 1.794, "tauc_gap_ev": 5.409, "bulk_modulus_gpa": 79.202, "shear_modulus_gpa": 43.077, "electronic_dielectric_constant": 3.154, "hse06_gap_between_levels_at_gamma_ev": 4.706, "failures": [], "structure_from_the_learned_potential": {"cubic_cell_side_angstrom": 11.073, "positions_angstrom": {"Ca": [[3.852, 5.221, 3.68], [1.594, 9.399, 0.248], [4.619, 8.939, 8.789], [0.436, 7.344, 2.625], [5.711, 3.605, 1.386], [4.727, 3.503, 6.713], [2.28, 0.628, 8.883], [10.556, 4.961, 4.698], [0.796, 3.784, 1.25], [0.896, 10.757, 4.023], [7.449, 7.511, 2.482], [5.628, 7.006, 5.863], [4.134, 9.359, 2.84], [5.54, 1.498, 3.853], [8.516, 4.158, 7.257]], "La": [[10.001, 1.104, 10.034], [3.407, 4.562, 10.097], [6.648, 10.719, 0.737], [8.7, 8.392, 9.451], [6.866, 0.3, 7.773]], "N": [[9.073, 0.229, 1.156], [9.54, 2.965, 1.464], [10.16, 8.571, 6.355], [0.135, 1.943, 7.901], [2.633, 8.049, 6.855], [3.122, 10.344, 5.102], [9.713, 6.178, 10.209], [7.55, 0.181, 5.381], [10.355, 0.342, 5.867], [0.32, 7.388, 8.514], [0.846, 10.122, 7.854]], "O": [[3.909, 7.775, 4.457], [6.243, 9.917, 3.403], [8.385, 4.515, 3.604], [1.958, 1.525, 2.765], [9.157, 10.457, 8.113], [3.606, 2.903, 4.459], [8.538, 8.749, 0.901], [10.446, 5.339, 2.259], [9.93, 3.135, 5.836], [4.077, 10.862, 7.844], [7.114, 1.705, 2.057], [2.54, 3.017, 8.479], [7.62, 1.39, 9.944], [10.42, 9.803, 10.562], [1.275, 5.672, 10.809], [7.963, 5.174, 1.126], [6.141, 7.452, 8.042], [4.385, 0.59, 1.963], [3.015, 7.942, 1.27], [9.615, 7.227, 3.931], [4.442, 5.65, 1.328], [1.172, 2.009, 5.2], [5.558, 2.971, 10.387], [6.641, 9.827, 9.66], [5.558, 9.69, 6.094], [6.783, 4.679, 5.852], [5.572, 8.22, 1.311], [0.185, 4.618, 8.603], [6.261, 6.198, 3.814], [7.6, 8.442, 5.141], [6.73, 2.666, 7.931], [5.85, 3.712, 3.577], [7.122, 6.391, 10.161], [4.622, 7.004, 10.211], [0.706, 2.676, 10.315], [5.333, 4.98, 8.633], [0.945, 6.185, 6.154], [3.636, 5.517, 5.956], [0.019, 9.419, 1.929], [5.03, 1.204, 6.035], [9.444, 9.839, 4.051], [3.292, 2.928, 1.039], [9.351, 1.34, 3.594], [9.503, 6.043, 6.711], [8.065, 3.977, 9.748], [2.614, 5.829, 8.356], [2.373, 0.431, 0.278], [2.525, 8.934, 9.451], [1.497, 4.11, 3.513], [1.421, 8.541, 4.248]], "Si": [[9.268, 8.432, 4.905], [2.737, 8.658, 5.207], [3.042, 1.368, 1.425], [10.748, 7.008, 6.942], [5.808, 6.381, 9.18], [10.45, 10.168, 7.095], [10.936, 1.949, 6.247], [9.122, 4.445, 2.106], [6.888, 2.803, 9.541], [9.796, 9.8, 1.031], [0.916, 3.156, 8.752], [1.575, 8.646, 8.182], [2.097, 2.689, 4.025], [2.514, 6.285, 6.845], [4.25, 10.873, 6.217], [4.401, 7.199, 0.819], [9.075, 0.242, 4.74], [0.215, 5.958, 9.607], [6.742, 9.861, 4.929], [6.867, 4.758, 4.246], [8.76, 1.61, 2.074], [8.344, 5.374, 10.582]]}}, "structure_relaxed_by_dft": {"cubic_cell_side_angstrom": 11.049, "positions_angstrom": {"Ca": [[3.835, 5.221, 3.663], [1.576, 9.324, 0.238], [4.627, 8.917, 8.756], [0.487, 7.28, 2.642], [5.61, 3.509, 1.42], [4.741, 3.51, 6.678], [2.266, 0.626, 8.875], [10.522, 4.942, 4.693], [0.8, 3.799, 1.246], [0.882, 10.719, 4.003], [7.469, 7.386, 2.428], [5.63, 6.991, 5.841], [4.108, 9.341, 2.821], [5.507, 1.459, 3.847], [8.488, 4.167, 7.258]], "La": [[9.981, 1.115, 10.057], [3.411, 4.551, 10.065], [6.657, 10.643, 0.77], [8.678, 8.368, 9.406], [6.859, 0.311, 7.757]], "N": [[9.066, 0.211, 1.172], [9.512, 2.951, 1.436], [10.132, 8.564, 6.332], [0.106, 1.943, 7.901], [2.653, 8.029, 6.84], [3.111, 10.341, 5.097], [9.699, 6.185, 10.179], [7.54, 0.191, 5.371], [10.345, 0.346, 5.844], [0.329, 7.384, 8.491], [0.863, 10.109, 7.829]], "O": [[3.922, 7.774, 4.442], [6.182, 9.963, 3.399], [8.372, 4.497, 3.601], [1.916, 1.528, 2.766], [9.141, 10.453, 8.094], [3.601, 2.89, 4.42], [8.493, 8.723, 0.904], [10.424, 5.321, 2.251], [9.876, 3.129, 5.836], [4.077, 10.852, 7.846], [7.092, 1.683, 2.063], [2.527, 2.999, 8.472], [7.595, 1.386, 9.948], [10.395, 9.762, 10.541], [1.284, 5.678, 10.792], [7.948, 5.174, 1.13], [6.171, 7.443, 8.014], [4.337, 0.596, 1.915], [3.025, 7.907, 1.274], [9.601, 7.199, 3.918], [4.449, 5.613, 1.311], [1.163, 2.042, 5.21], [5.542, 3.007, 10.371], [6.642, 9.799, 9.639], [5.545, 9.685, 6.093], [6.78, 4.694, 5.856], [5.582, 8.188, 1.321], [0.19, 4.623, 8.576], [6.237, 6.167, 3.792], [7.567, 8.427, 5.097], [6.725, 2.66, 7.923], [5.846, 3.669, 3.6], [7.115, 6.37, 10.14], [4.627, 6.985, 10.178], [0.681, 2.702, 10.304], [5.338, 4.967, 8.588], [0.946, 6.179, 6.125], [3.641, 5.506, 5.923], [0.014, 9.339, 1.931], [5.017, 1.227, 6.031], [9.421, 9.826, 4.029], [3.226, 2.924, 1.018], [9.352, 1.358, 3.588], [9.48, 6.038, 6.699], [8.072, 3.964, 9.734], [2.614, 5.803, 8.326], [2.25, 0.426, 0.287], [2.548, 8.912, 9.431], [1.492, 4.132, 3.512], [1.437, 8.528, 4.235]], "Si": [[9.242, 8.415, 4.878], [2.75, 8.653, 5.202], [2.971, 1.36, 1.409], [10.727, 7.009, 6.92], [5.815, 6.365, 9.146], [10.437, 10.157, 7.078], [10.898, 1.951, 6.244], [9.101, 4.422, 2.1], [6.878, 2.805, 9.538], [9.773, 9.753, 1.035], [0.901, 3.154, 8.735], [1.592, 8.637, 8.158], [2.08, 2.697, 4.017], [2.518, 6.27, 6.816], [4.235, 10.872, 6.215], [4.413, 7.169, 0.814], [9.062, 0.255, 4.726], [0.227, 5.962, 9.582], [6.718, 9.857, 4.911], [6.852, 4.735, 4.246], [8.741, 1.603, 2.071], [8.343, 5.365, 10.564]]}}, "run_times": ["melt and quench on the learned potential PET-MAD-S 1.6 (with VASP's single points, to correct its pressure), 6 runs (99 to 103 atoms): 5,817 to 8,461 s each on 4 vCPUs (AMD EPYC).", "r²SCAN+rVV10 relaxation in VASP, 6 runs (99 to 103 atoms): 422 to 1,008 s each on 16 vCPUs (AMD EPYC, Intel Xeon).", "r²SCAN response to a field in VASP, 4 runs (99 to 103 atoms): 1,550 to 8,578 s each on 16 vCPUs (AMD EPYC).", "r²SCAN+rVV10 force constants in VASP, 4 runs (99 to 103 atoms): 623 to 861 s each on 16 vCPUs (AMD EPYC).", "r²SCAN+rVV10 elastic constants in VASP, 6 runs (99 to 103 atoms): 791 to 1,495 s each on 16 vCPUs (AMD EPYC).", "HSE06 levels in VASP, 4 runs (99 to 103 atoms): 143 to 233 s each on 16 vCPUs (AMD EPYC).", "r²SCAN optical spectrum in VASP, 4 runs (99 to 103 atoms): 677 to 1,154 s each on 16 vCPUs (AMD EPYC)."]}